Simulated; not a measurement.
{"formula": "BaCl2·H2O", "space_group": "Pnma", "property": "lattice thermal conductivity", "of": {"temperature_K": 300}, "method": {"name": "the phonons' Boltzmann equation by relaxation times, with three-phonon and isotope scattering, and wave-like tunnelling between branches, on forces from r²SCAN", "program": "The DFT code and phono3py 4.13, with our own scripts for the force constants", "known_error": "In our tests near 300 K, some in PBEsol, crystals that were too anharmonic for this method or had imaginary modes came out at 0.3 to 4 times the measured value."}, "notes": ["The crystal is taken as perfectly ordered, and any mixing of its elements on one kind of site, as in a solid solution, would usually lower the conductivity, and greatly if their masses differ widely.", "Hydrogen's zero-point motion is large, and its effect on the force constants is left out. An element's sites are numbered in the order in which the structure lists them.", "Wavevectors q are in the reciprocal axes of the conventional cell.", "The remaining notes are on the crystal's structure and ground state.", "The gap in r²SCAN is typically 20 to 30% too narrow, by our tests."], "caution": "Some of these results are doubtful; see the notes after them.", "structure": {"cell": {"a": 11, "b": 4.515, "c": 9.124}, "sites": [["Ba", "4c", 0.1916, 0.25, 0.1013], ["O", "4c", 0.1535, 0.25, 0.5912], ["H", "4c", 0.0824, 0.25, 0.6551], ["H", "4c", 0.1185, 0.25, 0.494], ["Cl", "4c", 0.3783, 0.25, 0.8297], ["Cl", "4c", 0.3967, 0.25, 0.377]], "relaxed_in": "r²SCAN", "starting_structure": "a calculated one from the Materials Project"}, "values": {"conductivity_W_per_m_K": null}, "ground_state": {"method": "r²SCAN", "program": "dft", "energy_above_hull_meV_per_atom": 1, "magnetic_order": "none"}, "notes_on_the_results": {"notes": ["The conductivity isn't settled, since the fitted force constants give imaginary phonons, among them one of 6i cm⁻¹ at q = (0, 0, 1/3) (in the Brillouin zone of Pnma), moving the atoms mostly along b, with 60% of its kinetic energy on Ba and 31% on Cl (17% on Cl1 and 15% on Cl2), which may be the fit's error or a real instability.", "With the imaginary modes simply left out, phono3py gives 0.96 W/(m K) at 300 K, as a mean over directions, with principal values from 0.81 to 1.0. That is by relaxation times and tunnelling, and without four-phonon scattering. It may be far off, and counts as no value. In our test in DFT, five real crystals with modes of up to 110i cm⁻¹ came out at 0.3 to 1.9 times their measured conductivities.", "In its harmonic spectrum, by frozen waves, a mode at Γ or on the zone's boundary is too soft, beside the calculation's noise, to be sure of its frequency or that it's real."]}, "run_times": {"this_property": ["Drawing of randomly displaced supercells: 1 s on 4 vCPUs (AMD EPYC).", "r²SCAN single point, 58 runs: from 7 s (120 atoms, 1 k-point) to 18 s (120 atoms, 4 k-points) on 16 vCPUs (AMD EPYC), summing to 11 min.", "r²SCAN single point, 4 runs (72 atoms, 2 k-points): 13 to 14 s each on 4 vCPUs (AMD EPYC), summing to 54 s.", "r²SCAN DFPT permittivity and Born charges with their ground state (24 atoms, 24 k-points, further k-points of its own for the field's response): 16 s on 16 vCPUs (AMD EPYC).", "phono3py, harmonic phonons, after a fit of force constants to given forces (24 atoms, 275 q-points): 60 s on 16 vCPUs (AMD EPYC).", "phono3py, phonon Boltzmann transport by relaxation times with three-phonon scattering, after a fit of force constants to given forces (24 atoms, 275 q-points): 2.4 min on 16 vCPUs (AMD EPYC).", "Together these used 3.9 vCPU-hours."]}}